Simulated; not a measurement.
{"formula": "Zn3AsBr3", "space_group": "Pm", "property": "refractive index and optical absorption", "method": {"name": "r²SCAN+rVV10 by independent particles, moved to HSE06's gap, without excitons, local fields, phonons or spin–orbit coupling", "program": "dft", "known_error": "In our tests on 54 crystals with direct gaps over 1.2 eV, it missed the refractive index measured below the gap by 3% on average, while Abbe numbers were about a quarter too high, and absorption near the edge was often only half the measured."}, "notes": ["The onsets share the error of HSE06's gap. In our tests on 150 semiconductors to which it gave 1 to 4 eV, HSE06 missed the measured gap by 0.3 eV on average, and was up to about 1 eV too narrow in ionic ones.", "The remaining notes are on the crystal's structure and ground state.", "The gap in r²SCAN+rVV10 is typically 20 to 30% too narrow, by our tests."], "values": {"refractive_index_at_long_wavelengths": 2.19, "electronic_permittivity": 4.78, "refractive_index_at_589_nm": 2.32, "refractive_index_at_589_nm_by_polarisation": {"at 36° from a": 2.29, "at 35° from c": 2.3, "along b": 2.37}, "birefringence_at_long_wavelengths": 0.028, "birefringence_at_589_nm": 0.083, "abbe_number": null, "onset_of_direct_absorption_at_1_per_μm_eV": 2.8, "onset_above_band_gap_eV": 0.64, "onset_of_direct_absorption_at_10_per_μm_eV": 3.78, "direct_absorption_at_589_nm_per_μm": 0, "efficiency_of_an_ideal_solar_cell_0.5_μm_thick_by_direct_absorption_percent": 11.6}, "structure": {"cell": {"a": 6.62, "b": 4.078, "c": 6.912, "beta": 89.69}, "sites": [["Zn", "1a", 0, 0, 0], ["Zn", "1a", 0.495, 0, 0.7299], ["Zn", "1b", 0.0364, 0.5, 0.5564], ["As", "1a", 0.1425, 0, 0.6887], ["Br", "1a", 0.637, 0, 0.0534], ["Br", "1b", 0.1207, 0.5, 0.1933], ["Br", "1b", 0.6453, 0.5, 0.5515]], "relaxed_in": "r²SCAN+rVV10", "starting_structure": "a calculated one, made by putting other elements into a structure from the Materials Project or the Crystallography Open Database and relaxing it with the learned potential PET-OMat"}, "ground_state": {"method": "r²SCAN+rVV10", "program": "dft", "energy_above_hull_meV_per_atom": 0, "magnetic_order": "none"}, "notes_on_the_results": {"notes": ["Every transition is moved up by 0.55 eV, which makes the least direct gap 2.16 eV, as in HSE06. That is also its band gap.", "The transition across r²SCAN+rVV10's least direct gap, at Γ, is allowed: its Kane energy 2|p|²/m is 1.32 eV, as a mean over polarisations.", "Direct absorption that is under 1 per μm, but can still matter in a thick piece, begins at the least direct gap of 2.16 eV.", "Some polarisation reaches 1 per μm at 2.20 eV, and at 3.20 eV all of them do, a spread of 1.00 eV. The first polarisation lies along b and the last at 17° from a, 90° apart.", "Up to 9 eV, the mean ε₂, smoothed by 0.1 eV, has peaks of 6.9 at 5.3 eV and 6.4 at 7.3 eV.", "The mean index rises by 0.0968 from 656 to 486 nm, for an Abbe number of 13.6, which doesn't count, since the crystal absorbs at or near those wavelengths.", "Sunlight (AM1.5G) offers 11.3 mA/cm² above the band gap of 2.16 eV, of which a film 500 nm thick on a mirror, with no reflection at its front, absorbs 6.8. With only the radiative loss of a perfect absorber with that gap, a film's efficiency would be 11.6%."]}, "run_times": {"this_property": ["HSE06 single point with band energies (7 atoms, 54 k-points, bands at 3 k-points): 19 s on 16 vCPUs (Intel Xeon).", "r²SCAN+rVV10 single point with independent-particle optics (7 atoms, 90 k-points, 45-point k-mesh for the optics, 71 bands, k·p interpolation between the k-points): 52 s on 4 vCPUs (Intel Xeon).", "r²SCAN+rVV10 single point with independent-particle optics (7 atoms, 90 k-points, 1 k-point for the optics, 14 empty bands): 42 s on 4 vCPUs (Intel Xeon).", "Together these used 11 vCPU-minutes."]}}